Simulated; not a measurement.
{"step": "Si–H + HF → Si–F + H₂", "site": "a dangling bond on Si, backed by two N and one O", "place": "3.5 Å into the amorphous Si₂N₂O from interface 1, Si(001) under Si₂N₂O", "stack": "Si₂N₂O on Si(001)", "series": ["a molecule that takes the H off one passivated site (at H178, a dangling bond on Si, backed by two N and one O) in a stack of Si₂N₂O on Si(001), by the molecule", "the step X–H + HF → X–F + H₂ (X is the site's own atom), at the dangling bonds in a stack of Si₂N₂O on Si(001)"], "model": "The clean cell has 244 atoms and is 11.5 × 11.5 Å in the plane. It repeats 18 Å of Si and 10 Å of amorphous Si₂N₂O, with no vacuum. In the plane the Si has r²SCAN's lattice constant (a = 5.444 Å). The film is one small, fully bonded network of about 2.9 g/cm³, which stands in for the glass. The channel's atoms with one, two and three bonds to O or N number 2, 6 and 1 at interface 1, and 2, 6 and 1 at interface 2. The cell is one of 48 networks that were annealed by switching bonds under a model of springs, with eight H atoms on chosen sorts of site. The learned potential PET-MAD relaxed the lowest, and r²SCAN chose among eight for a low energy, a clean gap, a small field in the channel and a usual density. The first choice broke bonds as it aged, and this is a later one. The cell was aged until 47 anneals and pushes with PET-MAD proposed nothing that r²SCAN put 0.01 eV lower. r²SCAN then relaxed its atoms and its period. A real interface has many local structures, and this is only one.", "method": "Plane-wave PAW DFT in our DFT code, with waves that fade out about a cutoff of 510 eV and end at 561, the one k-point (¼, ¼, ¼) and 0.01 eV of Gaussian smearing. A model of springs sketched routes for this step, with its possible partners and the sides from which they meet. A learned potential followed those, and proposed 2 routes. The meta-GGA r²SCAN took a single point at each one's top, and relaxed the ends of each, with all atoms free in a fixed lattice. It ran a climbing-image nudged elastic band of five inner images on 1 of them. The screened hybrid HSE06 then relaxed that route's ends and band again. The values in the double range-separated hybrid HISS are single points on HSE06's structures. The values in r²SCAN+rVV10 and the GGA RPBE are single points on r²SCAN's structures. The periodic images of each stage's fitted dipole are removed by this study's own model of layered dielectrics. Every functional's start, top and end were solved with a search for lower electronic states. This is one step at one site of one model, and another mechanism can be lower. The energies have no vibrations, tunnelling or temperature.", "known_errors": "Against 10 measured activation energies of H₂'s reaction with dangling bonds and of the H's loss, with zero-point terms, HSE06 was 0.35 eV off on average (16% of their size). That missed our marks, but beat predicting no change between like cases. The others' mean misses were: HISS 0.36 eV (17%), r²SCAN 0.39 eV (18%). At the Si and Ge of a channel, its barriers counted from H₂ in the gas were on average 0.33 eV too low (21%), and its energies to free an H atom 0.48 eV too high (18%). Some of the measured barriers count from H₂ dissolved in the oxide, which could move that first error by 0.1 eV (6%) either way. Those are all in Si, SiGe, SiC or SiO₂, and no other material's, passivant's or step's energy was checked. In 162 cases drawn at random, a wider search from another seed found a top over 0.1 eV lower in r²SCAN for 11, by up to 1.05 eV (65% of its barrier). In 124 cases, VASP's r²SCAN barrier on the same structures differed by 0.01 eV on average (0.9%). A site alone was relaxed once from the clean stack's structure, with no search for lower forms. ", "notes": ["In r²SCAN another route's end, with the products placed otherwise, lies 0.24 eV under this one's, so the barrier from there is that much higher."], "conventions": "The reaction energy is the end's less the start's. Each is this route's own local minimum, with the reactants or the products side by side, and their lowest form can lie well under it. Atoms keep their numbers in the clean stack, but for added ones and the site's own H, which follow those, and z runs across the layers. Each near atom is given in one periodic image, so a bond may cross the cell's edge. An IAO charge is an atom's charge in our DFT code's intrinsic atomic orbitals.", "bonds_in_HSE06": {"broken": ["Si177–H245", "F246–H247"], "formed": ["Si177–F246", "H245–H247"]}, "barrier_eV": {"HSE06": 1.51, "HISS": 1.64, "r²SCAN": 1.42, "r²SCAN+rVV10": 1.42, "RPBE": 1.34}, "reverse_barrier_eV": {"HSE06": 1.88, "HISS": 2.06, "r²SCAN": 1.85, "r²SCAN+rVV10": 1.83, "RPBE": 1.68}, "reaction_energy_eV": {"HSE06": -0.38, "HISS": -0.42, "r²SCAN": -0.43, "r²SCAN+rVV10": -0.41, "RPBE": -0.34}, "eV over the neutral passivated site alone and HF in the gas": {"start": {"HSE06": 0.13, "HISS": 0.05, "r²SCAN": -0.1, "r²SCAN+rVV10": -0.28, "RPBE": 0.56}, "top": {"HSE06": 1.64, "HISS": 1.68, "r²SCAN": 1.33, "r²SCAN+rVV10": 1.14, "RPBE": 1.9}, "end": {"HSE06": -0.25, "HISS": -0.38, "r²SCAN": -0.53, "r²SCAN+rVV10": -0.69, "RPBE": 0.22}}, "eV over the neutral passivated site alone and H₂ in the gas": {"start": {"HSE06": 1.23, "HISS": 1.21, "r²SCAN": 1.23, "r²SCAN+rVV10": 1.11, "RPBE": 1.51}, "top": {"HSE06": 2.73, "HISS": 2.84, "r²SCAN": 2.65, "r²SCAN+rVV10": 2.53, "RPBE": 2.85}, "end": {"HSE06": 0.85, "HISS": 0.78, "r²SCAN": 0.8, "r²SCAN+rVV10": 0.7, "RPBE": 1.17}}, "reaction_energy_between_the_separated_parts_eV": {"HSE06": -1.1, "HISS": -1.16, "r²SCAN": -1.33, "r²SCAN+rVV10": -1.39, "RPBE": -0.95}, "agreement_of_the_functionals": {"spread_of_the_barrier": "0.30 eV, or 20% of HSE06's barrier", "all_give_the_reaction_energy_one_sign": true}, "paths": {"HSE06": {"distance_along_it_angstrom": [0.0, 1.98, 3.95, 5.41, 6.32, 8.57, 11.07], "uncorrected_energy_eV": [0.0, 1.51, -0.12, -0.24, -0.27, -0.11, -0.38], "lengths_angstrom": {"Si177–H245": [1.45, 1.63, 2.65, 3.21, 3.43, 2.7, 2.79], "Si177–F246": [2.89, 1.9, 1.58, 1.56, 1.56, 1.57, 1.56], "H245–H247": [2.08, 0.97, 0.73, 0.73, 0.73, 0.74, 0.74], "F246–H247": [0.94, 1.21, 2.04, 2.14, 2.03, 2.02, 2.68]}}, "r²SCAN": {"distance_along_it_angstrom": [0.0, 1.09, 2.11, 3.92, 4.64, 6.51, 8.24], "uncorrected_energy_eV": [0.0, 0.36, 1.42, -0.1, -0.24, -0.21, -0.43], "lengths_angstrom": {"Si177–H245": [1.45, 1.46, 1.63, 2.59, 2.78, 2.69, 2.78], "Si177–F246": [2.89, 2.52, 1.92, 1.58, 1.57, 1.57, 1.57], "H245–H247": [2.07, 1.63, 0.97, 0.73, 0.74, 0.73, 0.74], "F246–H247": [0.94, 0.94, 1.22, 1.98, 2.12, 2.1, 2.66]}}}, "hydrogen's_vibrations_in_r²SCAN": {"moving_atoms_with_all_others_held": ["H245", "H247"], "harmonic_modes_per_cm": {"start": [679, 696, 801, 926, 2364, 3457], "top": ["852i", 381, 1057, 1300, 1803, 2137], "end": [370, 498, 569, 701, 830, 4402]}, "zero_point_energy_to_add_eV": {"barrier": {"H": -0.139, "D": -0.098}, "reverse_barrier": {"H": -0.043, "D": -0.03}, "reaction_energy": {"H": -0.096, "D": -0.068}}}, "rates": {"about": "Estimates as (kT/h) exp(−barrier/kT), with any zero-point term above, and with no entropy or tunnelling. They are for atoms that already lie as at that end, so the supply of a reactant isn't in them. A barrier under 0.15 eV has none, nor has a path with no top between its ends, or an end that is held or that lies over a dip. The isotope ratio is from the harmonic partition functions of the modes above. An error of 0.1 eV is a factor of 18 at 125 °C, and of 6 at 400 °C.", "forward at 125 °C": {"log10_per_second": {"HSE06": -4.4, "HISS": -6.1, "r²SCAN": -3.3, "r²SCAN+rVV10": -3.3, "RPBE": -2.3}, "spread_in_decades": 3.8, "rate_over_that_with_D_for_every_moving_H": 3.6}, "forward at 400 °C": {"log10_per_second": {"HSE06": 2.9, "HISS": 1.9, "r²SCAN": 3.6, "r²SCAN+rVV10": 3.6, "RPBE": 4.2}, "spread_in_decades": 2.3, "rate_over_that_with_D_for_every_moving_H": 2.3}, "reverse at 125 °C": {"log10_per_second": {"HSE06": -10.3, "HISS": -12.6, "r²SCAN": -10.0, "r²SCAN+rVV10": -9.7, "RPBE": -7.8}, "spread_in_decades": 4.8, "rate_over_that_with_D_for_every_moving_H": 2.1}, "reverse at 400 °C": {"log10_per_second": {"HSE06": -0.6, "HISS": -2.0, "r²SCAN": -0.4, "r²SCAN+rVV10": -0.2, "RPBE": 0.9}, "spread_in_decades": 2.9, "rate_over_that_with_D_for_every_moving_H": 2.0}}, "electrons_in_HSE06": {"gap of Si, eV": 1.13, "start": {"iao_charges": {"H245": -0.14, "F246": -0.49, "H247": 0.45, "Si177": 1.36}}, "top": {"iao_charges": {"H245": -0.12, "F246": -0.52, "H247": 0.31, "Si177": 1.55}}, "end": {"iao_charges": {"H245": -0.01, "F246": -0.52, "H247": 0.01, "Si177": 1.71}}}, "ends_in_HSE06": {"start": [{"atom": "H245", "bonds_angstrom": {"Si177": 1.452}}, {"atom": "F246", "bonds_angstrom": {"H247": 0.94}}, {"atom": "H247", "bonds_angstrom": {"F246": 0.94}}, {"atom": "Si177", "bonds_angstrom": {"H245": 1.452, "O224": 1.627, "N145": 1.736, "N136": 1.741}, "bond_angles_degrees": [101.2, 107.7, 108.6, 110.7, 112.2, 115.8]}], "end": [{"atom": "H245", "bonds_angstrom": {"H247": 0.741}}, {"atom": "F246", "bonds_angstrom": {"Si177": 1.565}}, {"atom": "H247", "bonds_angstrom": {"H245": 0.741}}, {"atom": "Si177", "bonds_angstrom": {"F246": 1.565, "O224": 1.613, "N145": 1.712, "N136": 1.715}, "bond_angles_degrees": [103.9, 108.8, 109.2, 109.6, 110.0, 114.7]}]}, "near_atoms_in_HSE06_angstrom": {"start": {"H247": [0.86, 1.27, 0.19], "H245": [-0.2, -0.51, 0.02], "F246": [1.28, 1.23, -0.65], "Si177": [0.63, -1.58, -0.49], "O230": [0.2, 1.23, 1.72], "O231": [-1.54, 1.65, -1.37], "O224": [2.24, -1.35, -0.37], "N136": [0.45, -1.81, -2.21], "H174": [0.16, 1.89, -2.29], "O220": [-2.09, -1.7, -1.35], "N145": [0.25, -3.08, 0.31], "H168": [-1.74, -2.29, 1.2], "Si205": [1.45, 1.11, 2.73], "Si184": [-1.15, -1.56, -2.68], "O241": [-1.2, -0.33, 3.08], "N163": [2.1, -0.48, 2.87], "N149": [2.75, 1.68, 1.83], "N169": [-0.59, 3.61, 0.54], "N173": [0.47, 2.37, -3.13], "Si196": [3.05, -2.76, -0.59], "N131": [1.46, 4.03, -1.28], "Si190": [1.06, -3.36, -2.7], "Si197": [1.35, -4.12, 1.22], "Si182": [-0.29, -4.5, -0.6], "Si203": [-0.88, -1.2, 4.43], "N138": [3.25, 2.26, -2.59], "O239": [2.33, -3.66, -1.74], "Si217": [2.0, -1.41, 4.29], "N147": [-0.9, -2.86, 3.96], "N132": [2.02, -3.1, 4.15], "Si200": [0.48, -3.85, 4.19]}, "top, those over 0.1 Å from the start": {"H247": [0.0, 0.0, 0.0], "H245": [-0.34, -0.79, 0.44], "F246": [0.73, 0.37, -0.89], "Si177": [0.74, -1.5, -0.56], "N145": [0.32, -3.03, 0.25]}, "end, those over 0.1 Å from the start": {"H247": [0.74, -1.57, 2.11], "H245": [0.11, -1.96, 2.12], "F246": [-0.14, -0.39, -0.13], "Si177": [0.67, -1.64, -0.6], "N145": [0.26, -3.1, 0.18], "H168": [-1.81, -2.2, 1.05], "O241": [-1.29, -0.28, 3.13], "N163": [2.15, -0.39, 2.91]}}, "run_times": ["r²SCAN relaxation in our DFT code (244 atoms): 43 s on 16 vCPUs (AMD EPYC).", "r²SCAN single point with a search for lower states in our DFT code, 5 runs (244 to 246 atoms): 87 to 186 s each on 16 vCPUs (AMD EPYC, AMD EPYC 9755, Intel Xeon).", "sketches of the reaction's routes from a model of springs: 5 s on 2 vCPUs (AMD EPYC).", "searches for saddles and their ends with a learned potential, and not DFT (246 atoms): 131 s on one shared H100.", "r²SCAN single point in our DFT code, 2 runs (246 atoms): 78 to 135 s each on 16 vCPUs (Intel Xeon).", "r²SCAN relaxation of a reaction's end in our DFT code, 5 runs (244 to 246 atoms): 84 to 199 s each on 16 vCPUs (AMD EPYC, AMD EPYC 9755, Intel Xeon, Intel Xeon 6975P-C).", "r²SCAN elastic band in our DFT code (246 atoms): 1,262 s on 16 vCPUs (Intel Xeon).", "HSE06 relaxation in our DFT code (244 atoms): 251 s on 16 vCPUs (AMD EPYC).", "HSE06 single point with a search for lower states in our DFT code (244 atoms): 364 s on 32 vCPUs (AMD EPYC).", "HSE06 relaxation of a reaction's end in our DFT code (246 atoms): 414 s on 16 vCPUs (AMD EPYC).", "HSE06 relaxation of a reaction's end in our DFT code, 2 runs (244 to 246 atoms): 15 to 18 s each on one H100.", "HSE06 elastic band in our DFT code (246 atoms): 116 s on one H100.", "HSE06 single point with a search for lower states in our DFT code, 4 runs (244 to 246 atoms): 30 to 45 s each on one H100.", "HISS single point with a search for lower states in our DFT code, 4 runs (244 to 246 atoms): 45 to 84 s each on one H100.", "HISS single point with a search for lower states in our DFT code (244 atoms): 365 s on 32 vCPUs (AMD EPYC).", "RPBE single point with a search for lower states in our DFT code, 5 runs (244 to 246 atoms): 56 to 123 s each on 16 vCPUs (AMD EPYC, Intel Xeon).", "r²SCAN+rVV10 single point with a search for lower states in our DFT code, 5 runs (244 to 246 atoms): 101 to 286 s each on 16 vCPUs (AMD EPYC, Intel Xeon).", "r²SCAN displacements of hydrogen in our DFT code, 3 runs (246 atoms): 343 to 554 s each on 16 vCPUs (AMD EPYC, AMD EPYC 9755, Intel Xeon)."]}